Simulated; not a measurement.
{"formula": "Ca2Au9Zn2Sn", "space_group": "C222", "property": "orbital make-up of the electronic states", "method": {"name": "r²SCAN, with Löwdin's projections of the states", "program": "our DFT code", "known_error": "In our tests on 61 crystals, our DFT code and VASP agreed within 0.05 eV on a centre and 1 point on a share nine times in ten, but another choice of orbitals often changes a share by 10 to 60% of itself, and typically moves a centre by 0.1 eV, or by 0.3 for an early metal's d and 0.7 for a metal's p."}, "notes": ["Our DFT code projects the states on free atoms' orbitals, made orthogonal by Löwdin's method, and our own script averages over energy, so counts and shares are approximate.", "A shell's centre is the mean energy of the middle 80% of its filled states, over all its element's atoms, and its marks are the means around their 10% and 90% points. Its count includes its share of the bonds, so a formally empty shell has one too.", "In our tests against measurement (in arXiv:1505.05245 and arXiv:2007.11150), r²SCAN put the d states of Zn and Cd 1.6 to 3.2 eV too high.", "Energies are from the Fermi level, and states are counted down to −12 eV, or −17 for Zn 3d, Sn 5s and Sn 5p. A shell may have gaps between its marks, so its centre is a mean and needn't be a level. Weight in a distant band can pull a mark far out, and the centre too.", "Densities of states are of both spins, and are converged to about 5%, except beside narrow peaks and in dips. Those at the Fermi level are averaged over about 0.1 eV, so beside a steep edge they take in its tail.", "The empty d shell of Ca is projected on for the shares, and not for the counts.", "The d shell of Ca is wide enough to take in part of the neighbours' states, so its weight at the Fermi level can be too high.", "These states are calculated without spin–orbit coupling, which would split Au 5d and Sn 5p."], "caution": "Some of these results are doubtful; see the notes after them.", "values": {"filled_shells": {"Au 5d": {"electrons_per_atom": 9.8, "centre_eV": -4.69, "lower_mark_eV": -6.2, "upper_mark_eV": -3.0}, "Zn 3d": {"electrons_per_atom": 10.0, "centre_eV": -7.73, "lower_mark_eV": -8.0, "upper_mark_eV": -6.9}, "Sn 5s": {"electrons_per_atom": 1.6, "centre_eV": -8.08, "lower_mark_eV": -10.5, "upper_mark_eV": -1.5}, "Sn 5p": {"electrons_per_atom": 3.2, "centre_eV": -4.46, "lower_mark_eV": -7.6, "upper_mark_eV": -0.9}}, "states_at_the_fermi_level_per_eV_per_atom": 0.38, "mean_states_per_eV_per_atom_in_ranges_from_the_fermi_level": {"−1.5 to 0 eV": 0.28, "−0.3 to 0 eV": 0.35, "0 to 0.3 eV": 0.28, "0 to 1.5 eV": 0.31}, "shares_at_the_fermi_level_percent": {"Ca 3d": 15, "Au 5d": 15, "Sn 5p": 10, "Sn 5s": 3, "the rest": 57}, "states_at_the_fermi_level_per_eV_per_atom_of_its_element": {"Ca 3d": 0.4, "Au 5d": 0.088, "Zn 3d": 0.008, "Sn 5s": 0.14, "Sn 5p": 0.5}}, "structure": {"cell": {"a": 5.371, "b": 10.027, "c": 10.016}, "sites": [["Ca", "4k", 0.25, 0.25, 0.243], ["Au", "2a", 0, 0, 0], ["Au", "4k", 0.25, 0.25, 0.5478], ["Au", "4k", 0.25, 0.25, 0.9443], ["Au", "8l", 0.2492, 0.0519, 0.7499], ["Zn", "2b", 0, 0.5, 0], ["Zn", "2d", 0, 0, 0.5], ["Sn", "2c", 0.5, 0, 0.5]], "relaxed_in": "r²SCAN", "starting_structure": "a calculated one, made by putting other elements into a structure from the Materials Project or the Crystallography Open Database and relaxing it with the learned potential PET-OMat"}, "ground_state": {"method": "r²SCAN", "program": "our DFT code", "energy_above_hull_meV_per_atom": 33, "magnetic_order": "none"}, "notes_on_the_results": {"notes": ["Within 1.5 eV of the Fermi level the density of states, per eV and atom and averaged over about 0.1 eV, is highest (0.40) at −0.05 eV. Within 1.5 eV of the Fermi level it is lowest (0.23) at −0.80 eV.", "The rest of the states lies in shells that aren't named, such as most elements' outer s, or in no orbital, as between the atoms. At the Fermi level it is so large that the named shells are a poor description. Most metals' empty p shells aren't projected on, so their neighbours' counts and shares take in part of that weight."]}, "run_times": {"this_property": ["Our DFT code, r²SCAN single point with density of states, 2 runs (14 atoms, 256 k-points, 1,372-point k-mesh for the density of states): 1.8 to 2.9 min each on 16 vCPUs.", "Of these, the runs added for the analysis of the shells (methods run: r²SCAN) used 29 vCPU-minutes.", "Of these, the runs added for the analysis of the Fermi level (methods run: r²SCAN) used 47 vCPU-minutes.", "A calculation may also rest on runs that weren't added for it."]}}